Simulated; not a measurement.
{"formula": "BaMg4Si3", "space_group": "P4/mmm", "property": "optical response and colour of a metal", "method": {"name": "r²SCAN", "program": "dft", "known_error": "In our tests on 21 metals, its reflectance near 633 nm missed the measured one by 4 percentage points in the median, but by 19 to 28 in copper, TiN and AuAl₂, and in an earlier test by 38 in VN."}, "notes": ["The spectrum is that of independent particles, without local fields or spin–orbit coupling. The free electrons' damping isn't calculated, but taken as 0.1 eV. The transitions between bands are smeared by 0.1 eV, and their lifetimes, which would smooth peaks and dips, are left out.", "A reflectance is a flat surface's at normal incidence, and the colour is that of its mirror reflection in daylight. They and ε are means over polarisations. The film is free-standing and has that mean ε, and the sunlight is AM1.5G. The sphere is far smaller than the wavelength, and a value for a range is a mean over photon energy."], "caution": "Some of these results are doubtful; see the notes after them.", "values": {"unscreened_plasma_energy_of_free_electrons_eV": null, "polarisation_of_plasmon_and_onset": "none, as they are those of the mean ε", "lowest_plasmon_eV": null, "interband_onset_eV": null, "reflectance_percent": {"450 nm": 52, "550 nm": 50, "633 nm": 48, "650 nm": 48}, "permittivity_at_633_nm": {"ε1": 22, "ε2": 16}, "interband_ε2": {"0.5 eV": 2.4, "0.75 eV": 1.6, "1 eV": 2.0, "1.25 eV": 5.9, "1.5 eV": 9.3, "2 eV": 17, "3 eV": 23, "5 eV": 6.3}, "colour_CIELAB": {"L*": 76, "a*": -1, "b*": -3, "C*": 3}, "sunlight_absorbed_by_an_opaque_piece_percent": 55, "daylight_through_a_10_nm_film_percent": 19, "width_of_hyperbolic_range_eV": 0.0, "absorption_of_a_small_sphere_in_water_um2_per_um3": {"400 to 700 nm": 7.5, "700 to 1350 nm": 1.5}, "mean_interband_ε2_from_800_to_2500_nm": 4.1}, "structure": {"cell": {"a": 4.61, "c": 8.593}, "sites": [["Ba", "1a", 0, 0, 0], ["Mg", "4i", 0, 0.5, 0.3176], ["Si", "1b", 0, 0, 0.5], ["Si", "2h", 0.5, 0.5, 0.1427]], "relaxed_in": "r²SCAN", "starting_structure": "a measured one from the Crystallography Open Database"}, "ground_state": {"method": "r²SCAN", "program": "dft", "energy_above_hull_meV_per_atom": 0, "magnetic_order": "none"}, "notes_on_the_results": {"notes": ["In this method it is a semimetal, whose few free carriers depend on how the Fermi level is smeared. Their plasma energy comes out about 1.3 eV (1.5 across c and 1.0 along c), which is too rough to count as a value, and the plasmon gets none either.", "Up to 8 eV, the mean ε₂ of the transitions between bands has local peaks of 2.4 at 0.6 eV and 25 at 2.5 eV. It is already over 1 at 0.3 eV, the lowest energy that is looked at, so no onset is given.", "At 633 nm, depending on the polarisation, it reflects 49% across c and 47% along c, a contrast of 2 points.", "The absorption of a small sphere of it in water has no strong, clear peak between 0.5 and 5 eV, but rises to 69 μm² per μm³ by 5 eV. The sphere's plasmon needs ε₁ near −3.5 and a small ε₂.", "From 2.99 eV to 3.22 eV, ε₁ is negative for one polarisation and positive for another. But to count as hyperbolic it has to be larger in size than ε₂ in both, and no such range is 0.05 eV wide. Within that stretch it comes nearest at 3.12 eV, where ε is −0.33 + 18i across c and 7.9 + 36i along c."]}, "run_times": {"this_property": ["r²SCAN single point with independent-particle optics (8 atoms, 384 k-points, 57 empty bands): 8.0 min on 4 vCPUs (Intel Xeon Platinum 8259CL)."]}}